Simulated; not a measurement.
{"formula": "Fe2O(CO3)2", "space_group": "C2/c", "property": "altermagnetism and spin splitting", "method": {"name": "r²SCAN+U+rVV10 (U = 2.5 eV on Fe)", "program": "dft", "known_error": "Its classing of a given order agreed with a second analysis for all 137 antiferromagnets in our tests, so it is as sure as the calculated order and structure."}, "notes": ["These values belong to the calculated collinear order, which may well not be the real one, and another order would have others.", "The remaining notes are on the crystal's structure and ground state.", "In our tests on oxides, the gap in r²SCAN with a U missed measured ones by 0.5 eV on average, and was about as often too wide as too narrow.", "r²SCAN+U+rVV10 can choose the wrong magnetic order, or give one to a crystal that really has none."], "caution": "The crystal's structure or ground state is in some doubt; see the notes after the results.", "values": {"is_altermagnet": false, "largest_spin_moment_within_a_sphere_μB": 3.68, "best_other_order_less_best_altermagnet_meV_per_magnetic_atom": -5.2}, "structure": {"cell": {"a": 4.856, "b": 8.625, "c": 12.906, "beta": 92.19}, "sites": [["Fe", "8f", -0.0499, 0.0861, 0.1179], ["C", "8f", 0.0664, 0.2387, 0.9052], ["O", "4e", 0, 0.0315, 0.25], ["O", "8f", 0.0607, 0.1175, 0.5592], ["O", "8f", 0.0593, 0.365, 0.6124], ["O", "8f", 0.1759, 0.2731, 0.1093]], "relaxed_in": "r²SCAN+U+rVV10 (U = 2.5 eV on Fe)", "starting_structure": "a calculated one from the Materials Project"}, "ground_state": {"method": "r²SCAN+U+rVV10", "program": "dft", "energy_above_hull_meV_per_atom": 85, "magnetic_order": "antiferromagnetic"}, "notes_on_the_results": {"notes": ["In the calculated order, spins are opposed in all of the Fe–Fe pairs at 3.43 Å and in all at 4.54 Å. The real crystal's pattern can be another.", "It isn't an altermagnet, since an inversion takes one spin's atoms to the other's, which makes the two spins' bands the same at every k-point. Of the orders that were searched, the best altermagnet lies 5.2 meV per Fe higher. That compares the best order of each sort on the structure and k-points of the search's rougher runs, and so leaves out what each gains by relaxing.", "The remaining notes are on the crystal's structure and ground state.", "The crystal's relaxation moved far from the starting structure.", "The crystal's strongest bonds, judged by their lengths, formed layers before its relaxation, and now form a three-dimensional network.", "A non-collinear magnetic order, of which none was calculated, is likely to be lower."]}}